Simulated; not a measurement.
{"guest": "P", "face": "CoSi₂(110)", "about": "P in place of Co, from the face inwards. That bears on whether it gathers at the face of a growing film of CoSi2, or is buried in it. The face was cut from the crystal with a = 5.35 Å, with Co and Si outermost.", "method": "Plane-wave PAW DFT in VASP 6.6.1, with its usual datasets at 450 eV. rev-vdW-DF2 made the structures, from the proposals of the learned potential PET-MAD. RPBE, BEEF-vdW and r²SCAN+rVV10 are single points on those, with all lengths scaled to each one's own lattice. The face is an ideal one, in a small cell with no other defect, and energies are electronic unless they say otherwise. The slab is Co24Si48, 9.5 Å thick with its lowest 24 atoms held, in a cell of 0.81 nm² by 23 Å. Its k-mesh is 2×2 shifted for structures and 4×4 shifted for energies, which are extrapolated from a Gaussian smearing of 0.2 eV, and have a dipole correction. The slab's runs have no spin, and each state was tested for a magnet from one start in rev-vdW-DF2. Against rev-vdW-DF2's, lengths are +0.7% in RPBE, +0.2% in BEEF-vdW, -0.7% in r²SCAN+rVV10. The guest is counted from PH3 less 3/2 H2, in the gas, and the atom that it replaces from ferromagnetic solid Co, which needn't be in equilibrium with this compound.", "search": "One Co atom was replaced in each of 3 of its planes. At each site, PET-MAD relaxed 32 starts up to 1.5 Å off the site, and DFT the lowest one or two that stayed within 2.4 Å of it and left the other atoms on theirs. Any structure in which whole planes of the film had slid was set aside, even if lower, since these values are for the unfaulted film. The guest may be lower between the atoms, on top of the face, or where a neighbour has filled the site, none of which is sought here, and nor is any barrier.", "known_errors": ["Our check against measurements, mostly quoted ones, had only lone atoms in pure metals, with no halogen and only two on a lattice site. It added the interstitials' zero-point energies. For the deepest H's energy against the enthalpy of solution in the bulk, in 14 cases (H), rev-vdW-DF2 was off by a mean 0.11 eV (24% of their mean size), and by 21% in the changes between them, which met our mark. The first figure is 42% in RPBE, 52% in BEEF-vdW and 23% in r²SCAN+rVV10. For the face's state against the deepest, beside the enthalpy of segregation, in 15 cases (C, S, Si and H), rev-vdW-DF2 was off by a mean 0.29 eV (23% of their mean size), and by 56% in the changes between them, which missed our mark. The first figure is 25% in RPBE, 25% in BEEF-vdW and 30% in r²SCAN+rVV10. Those on a lattice site were off by 0.70 eV (50%) and 0.75 eV (79%), against measurements that we had marked beforehand as weak.", "In random samples, the differences between a case's states and tops moved by a mean 0.01 eV (1% of their mean size) and at most 0.10 eV, in 174 cases, with two more k-points each way in rev-vdW-DF2. Lone atoms' formation energies then moved by a mean 0.01 eV (1% of their mean size) and at most 0.14 eV, in 171 cases. The Bader charges' grid wasn't tested.", "Our DFT code, a second code with its own datasets, differed on the energies between states and tops by a mean 0.02 eV (1% of their mean size) and at most 0.14 eV, in 122 cases, and in r²SCAN+rVV10 by a mean 0.02 eV (1% of their mean size) and at most 0.15 eV, in 122 cases. It didn't repeat the formation energies.", "On lattice sites, a larger slab moved those differences in rev-vdW-DF2 by a mean 0.11 eV (13% of their mean size) and at most 0.53 eV, in 18 cases, and the formation energies by a mean 0.09 eV (5% of their mean size) and at most 0.59 eV, in 20 cases.", "Between the atoms, a larger slab moved those differences in rev-vdW-DF2 by a mean 0.08 eV (4% of their mean size) and at most 0.37 eV, in 9 cases, and the formation energies by a mean 0.05 eV (4% of their mean size) and at most 0.20 eV, in 9 cases.", "With three times the starts, on the same potential, 1 of 119 states and 1 of 15 tops were new or over 0.05 eV lower."], "sites": [{"site_under_the_outermost_atoms_Å": 0.0, "the_guest_lies": "in the site", "formation_energy_eV": {"rev-vdW-DF2": -0.13, "RPBE": 0.4, "BEEF-vdW": 0.08, "r²SCAN+rVV10": -0.19, "range": "0.59 eV, 295% of their mean size", "signs": "differ"}, "energy_over_that_at_3.8_Å_eV": {"rev-vdW-DF2": -1.47, "RPBE": -1.33, "BEEF-vdW": -1.38, "r²SCAN+rVV10": -1.53, "range": "0.20 eV, 14% of their mean size", "signs": "agree"}, "in_rev-vdW-DF2": {"move_off_the_site_Å": 0.21, "height_over_the_clean_face's_outermost_atoms_Å": 0.21, "nearest_neighbours_Å": {"Si": [2.49, 2.49, 2.56, 2.56, 2.57, 2.57]}, "bader_charge_e": -0.96, "largest_move_of_a_film_atom_Å": 0.3, "it_and_its_neighbours_Å": "P 0.00 0.00 0.21; Si -0.76 -1.07 -1.90; Si 0.76 1.08 -1.90; Si 0.86 -2.41 0.10; Si -2.56 0.01 0.10; Si 2.57 0.00 0.10; Si -0.86 2.43 0.10"}}, {"site_under_the_outermost_atoms_Å": 1.9, "the_guest_lies": "in the site", "formation_energy_eV": {"rev-vdW-DF2": 1.15, "RPBE": 1.61, "BEEF-vdW": 1.31, "r²SCAN+rVV10": 1.19, "range": "0.46 eV, 35% of their mean size", "signs": "agree"}, "energy_over_that_at_3.8_Å_eV": {"rev-vdW-DF2": -0.2, "RPBE": -0.12, "BEEF-vdW": -0.16, "r²SCAN+rVV10": -0.16, "range": "0.08 eV, 50% of their mean size", "signs": "agree"}, "in_rev-vdW-DF2": {"move_off_the_site_Å": 0.13, "height_over_the_clean_face's_outermost_atoms_Å": -1.8, "nearest_neighbours_Å": {"Si": [2.46, 2.46, 2.48, 2.48, 2.48, 2.48, 2.51, 2.51]}, "bader_charge_e": -1.38, "largest_move_of_a_film_atom_Å": 0.32, "it_and_its_neighbours_Å": "P 0.00 0.00 -1.80; Si 0.77 1.09 0.27; Si -0.77 -1.09 0.27; Si -2.48 -0.01 -1.82; Si -0.82 2.34 -1.82; Si 0.82 -2.34 -1.81; Si 2.48 0.01 -1.82; Si -0.81 -1.14 -3.89; Si 0.81 1.14 -3.89"}}, {"site_under_the_outermost_atoms_Å": 3.8, "the_guest_lies": "in the site", "formation_energy_eV": {"rev-vdW-DF2": 1.34, "RPBE": 1.73, "BEEF-vdW": 1.46, "r²SCAN+rVV10": 1.34, "range": "0.39 eV, 27% of their mean size", "signs": "agree"}, "in_rev-vdW-DF2": {"move_off_the_site_Å": 0.08, "height_over_the_clean_face's_outermost_atoms_Å": -3.72, "nearest_neighbours_Å": {"Si": [2.46, 2.46, 2.46, 2.46, 2.49, 2.49, 2.55, 2.55]}, "bader_charge_e": -1.39, "largest_move_of_a_film_atom_Å": 0.29, "it_and_its_neighbours_Å": "P 0.00 0.00 -3.72; Si -0.82 2.32 -3.78; Si 0.82 -2.32 -3.78; Si -2.46 0.00 -3.78; Si 2.46 0.00 -3.78; Si 0.81 1.14 -5.78; Si -0.81 -1.14 -5.78; Si 0.81 1.15 -1.59; Si -0.81 -1.15 -1.59"}}], "run_times": ["rev-vdW-DF2 single points on a crystal at several volumes in VASP, 2 runs (2 to 3 atoms): 390 to 432 s each on 16 vCPUs (AMD EPYC).", "RPBE single points on a crystal at several volumes in VASP, 2 runs (2 to 3 atoms): 37 to 76 s each on 16 vCPUs (AMD EPYC).", "BEEF-vdW single points on a crystal at several volumes in VASP, 2 runs (2 to 3 atoms): 399 to 445 s each on 16 vCPUs (AMD EPYC).", "r²SCAN+rVV10 single points on a crystal at several volumes in VASP, 2 runs (2 to 3 atoms): 148 to 214 s each on 16 vCPUs (AMD EPYC).", "a search with the learned potential PET-MAD, 4 runs (72 atoms): 57 to 128 s each on 16 vCPUs (AMD EPYC, Intel Xeon).", "rev-vdW-DF2 relaxation of a slab in VASP, with the learned potential PET-MAD choosing the steps, 6 runs (72 atoms): 371 to 515 s each on 16 vCPUs (AMD EPYC).", "rev-vdW-DF2 single point on a slab in VASP, with Bader's charges by critic2, 4 runs (72 atoms): 458 to 870 s each on 16 vCPUs (AMD EPYC, Intel Xeon).", "RPBE, BEEF-vdW and r²SCAN+rVV10 single points on a slab in VASP, 4 runs (72 atoms): 1,671 to 2,720 s each on 16 vCPUs (AMD EPYC, Intel Xeon).", "rev-vdW-DF2 test for spin in VASP, 4 runs (72 atoms): 584 to 1,066 s each on 16 vCPUs (AMD EPYC, Intel Xeon).", "rev-vdW-DF2 relaxation of a molecule, and its single points in four functionals, in VASP, 2 runs (2 to 4 atoms): 132 to 197 s each on 16 vCPUs (AMD EPYC)."]}